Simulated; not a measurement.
{"formula": "Ba2CoGe2O7", "space_group": "P-42_1m", "property": "refractive index and optical absorption", "method": {"name": "r²SCAN+U by independent particles, moved to HSE06's gap, without excitons, local fields, phonons or spin–orbit coupling", "program": "dft", "known_error": "We have no test on magnets, and in our tests on 54 other crystals with direct gaps over 1.2 eV, it missed the refractive index measured below the gap by 3% on average."}, "notes": ["In a magnet one shift for all transitions is crude, and those within an ion's own shell, which colour many such crystals, are missing.", "The onsets share the error of HSE06's gap. In our tests on 44 magnetic insulators of 3d metals, HSE06 missed the measured gap, mostly an edge of absorption, by 0.7 eV on average, and was usually too wide.", "The remaining notes are on the crystal's structure and ground state.", "In our tests on oxides, the gap in r²SCAN with a U missed measured ones by 0.5 eV on average, and was about as often too wide as too narrow.", "r²SCAN+U can choose the wrong magnetic order, or give one to a crystal that really has none."], "values": {"refractive_index_at_long_wavelengths": 1.76, "electronic_permittivity": 3.11, "refractive_index_at_589_nm": 1.79, "refractive_index_at_589_nm_by_polarisation": {"across c": 1.78, "along c": 1.81}, "birefringence_at_long_wavelengths": 0.025, "birefringence_at_589_nm": 0.024, "abbe_number": 41, "onset_of_direct_absorption_at_1_per_μm_eV": 4.63, "onset_above_band_gap_eV": 0.92, "onset_of_direct_absorption_at_10_per_μm_eV": 5.53, "direct_absorption_at_589_nm_per_μm": 0, "efficiency_of_an_ideal_solar_cell_0.5_μm_thick_by_direct_absorption_percent": 0.0}, "structure": {"cell": {"a": 8.398, "c": 5.564}, "sites": [["Ba", "4e", 0.1653, 0.6653, 0.4923], ["Co", "2a", 0, 0, 0], ["Ge", "4e", 0.3592, 0.8592, 0.0397], ["O", "2c", 0, 0.5, 0.8411], ["O", "4e", 0.3616, 0.8616, 0.7297], ["O", "8f", 0.0795, 0.1843, 0.8123]], "relaxed_in": "r²SCAN+U (U = 2.3 eV on Co)", "starting_structure": "a measured one from the Crystallography Open Database"}, "ground_state": {"method": "r²SCAN+U", "program": "dft", "energy_above_hull_meV_per_atom": 0, "magnetic_order": "antiferromagnetic"}, "notes_on_the_results": {"notes": ["Every transition is moved up by 0.86 eV, which makes the least direct gap 3.78 eV, as in HSE06. The band gap in HSE06 is 3.71 eV, and without phonons nothing is absorbed between the two.", "The transition across r²SCAN+U's least direct gap, at Γ, is forbidden or nearly so: its Kane energy 2|p|²/m is under 0.01 eV. The first transition at that point whose mean Kane energy is 1 eV or more lies 1.04 eV higher.", "Direct absorption that is under 1 per μm, but can still matter in a thick piece, begins at the least direct gap of 3.78 eV.", "Some polarisation reaches 1 per μm at 4.56 eV, and at 4.72 eV all of them do, a spread of 0.16 eV. By axis, it is first reached at 4.72 eV across c and 4.56 eV along c.", "Up to 11 eV, the mean ε₂, smoothed, has peaks of 2.9 at 8.6 eV and 3.1 at 9.7 eV."]}, "run_times": {"this_property": ["HSE06 single point with band energies (24 atoms, 16 k-points, bands at 1 k-point, spin-polarised): 75 s on 16 vCPUs (AMD EPYC).", "r²SCAN+U single point with independent-particle optics, 2 runs (24 atoms, 175 k-points, spin-polarised): 1.7 min (1 k-point for the optics, 70 empty bands) and 23 min (110 empty bands) on 16 vCPUs (AMD EPYC).", "Together these used 6.9 vCPU-hours."]}}